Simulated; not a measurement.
{"material": "P4₂/mnm IrO₂(100) on C2/m TaSb₂(001)", "family": "joints between two conductors", "design": {"substrate": "TaSb2", "film": "IrO2", "fit": 1}, "method": "One abrupt interface between two stoichiometric slabs in vacuum, at 0 K, with the film strained to the substrate. Indices are on the axes of each space group's standard setting. Each crystal was relaxed beforehand in r²SCAN+rVV10 in VASP. The learned potential PET-MAD ranked its faces and endings, and with D3 chose the arrangement, and but for magnetic metals and some other magnets set the film's thinning and inner displacements and each slab's far face, which DFT holds as they are. r²SCAN+rVV10 in our DFT code (PAW, 480 eV, dipole correction) relaxed up to 6 Å on each side of the interface, and the same atoms of each slab alone, for up to three pairs of endings. The values are those of the pair with the highest work of separation less the cost of its two cuts, which is the potential's less what the bare slabs gain in DFT.", "check_against_measurements": {"summary": "The works were compared with published values for 30 pairs. The 6 pairs of solid elements, whose values rest on estimated surface energies, were 0.27 J/m² off (root mean square), but the 24 of a metal on a carbide, nitride or boride, mostly measured as liquid drops and then raised by 28% (the median by which the solid metals' calculated surface energies exceed their liquids' measured surface tensions), were 1.3 J/m² too high on average, and their differences hardly beat predicting none (1.15 against 1.26 J/m²). The work functions of 41 faces, nearly all of elements, were 0.31 eV off, and 0.11 eV too low on average. Works between other compounds, and the distance, are unchecked. About a fifth of the library was added after this comparison: most of its magnets, ordered alloys and semimetals, every crystal of over 24 atoms, and those with Pr, Nd or a noble gas.", "properties": {"work of separation": {"bar": "missed, with an error in a change of 1.18 J/m², against a bar of 0.45 and 1.44 for predicting no change", "least_change_taken_as_resolved": "1.45 J/m²"}, "contact potential": {"bar": "missed, with an error in a change of 0.41 eV, against a bar of 0.30 and 0.82 for predicting no change", "least_change_taken_as_resolved": "0.45 eV"}}}, "warnings": ["Nothing tests how far the two crystals would react in time, or whether this interface could be grown. Other faces, endings or oxygen contents can give very different values."], "caution": "Some of these results are doubtful; see the notes after them.", "substrate": {"formula": "TaSb2", "space_group": "C2/m", "lattice_lengths_A": [10.245, 3.672, 8.328], "face": "(001)", "cells_in_the_ending": 1, "outer_planes_before_relaxing": "Ta, Sb at 0.6 Å, Sb at 2.2 Å, Ta at 2.7 Å", "on_the_relaxed_bare_face": "each element's outermost atom lies at a depth of 0.0 Å for Sb and 0.1 Å for Ta", "bare_work_function_eV": 3.75}, "film": {"formula": "IrO2", "space_group": "P4_2/mnm", "lattice_lengths_A": [4.47, 4.47, 3.159], "face": "(100)", "cells_in_the_ending": 1, "outer_planes_before_relaxing": "O, Ir at 0.9 Å, O at 1.7 Å, O at 2.2 Å", "on_the_relaxed_bare_face": "each element's outermost atom lies at a depth of 0.0 Å for O and 0.9 Å for Ir", "note": "The lattice lengths are the unstrained crystal's, and the bare levels the strained film's.", "bare_work_function_eV": 6.18}, "fit": "4 cells of IrO₂(100) on 3 of TaSb₂(001), with [011] along [110], in 56.4 Å² and 108 atoms; the film is strained by +0.6% and −0.7% in the plane and +0.1% along its normal", "values": {"work_of_separation_J_per_m2": 4.01, "shortest_distance_across_A": 1.91, "contact_potential_eV": 2.42}, "standard_errors": {}, "definitions": {"work_of_separation_J_per_m2": "The energy to part the interface into two relaxed slabs, with the film still strained.", "shortest_distance_across_A": "The shortest distance between an atom of the substrate and one of the film.", "contact_potential_eV": "The film's work function less the substrate's, on the bare faces that join."}, "search": ["the learned potential PET-MAD, with D3's dispersion, relaxed 48 placings of 3 pairs of endings, and has a work of separation of 3.90 J/m² for this one", "TaSb₂ ends, before relaxing and in one cell of its face, in Ta, Sb at 0.6 Å, Sb at 2.2 Å, Ta at 2.7 Å", "IrO₂ ends, before relaxing and in one cell of its face, in O, Ir at 0.9 Å, O at 1.7 Å, O at 2.2 Å"], "other_endings": [], "bonding": "shortest distance across 1.91 Å (O–Ta, the film's atom first); contacts within 1.17 times their covalent radii and 0.7 Å of both atoms' shortest: O–Ta 12.4 per nm² at 1.91–2.21 Å, O–Sb 1.8 per nm² at 2.18 Å, Ir–Ta 5.3 per nm² at 2.48–2.57 Å, Ir–Sb 3.5 per nm² at 2.86–2.91 Å", "structure": {"cell_A": [[-1.836, 5.122, 0.0], [-9.18, -5.122, 0.0], [0.0, 0.0, 40.32]], "symbols": "Sb Sb Ta Sb Sb Ta Sb Sb Ta Sb Sb Ta Sb Sb Ta Sb Sb Ta Sb Sb Ta Sb Sb Ta Sb Sb Ta Sb Sb Ta Sb Sb Ta Sb Sb Ta O Ir O O Ir O O Ir O O Ir O O Ir O O Ir O O Ir O O Ir O O Ir O O Ir O O Ir O O Ir O O Ir O O Ir O O Ir O O Ir O O Ir O O Ir O O Ir O O Ir O O Ir O O Ir O O Ir O O Ir O", "substrate_atoms": 36, "positions_from_the_learned_potential_A": [[-5.51, 0.47, 6.65], [-3.67, 2.63, 7.31], [-5.51, 1.65, 9.32], [-3.67, -0.55, 9.84], [-3.67, 2.35, 11.47], [-5.51, 0.15, 12.03], [-3.67, -0.74, 14.02], [-5.51, 1.64, 14.52], [-3.71, 0.75, 16.54], [-3.76, 3.69, 17.0], [-5.62, 1.67, 18.65], [-3.12, -0.88, 19.86], [-1.83, 0.47, 6.65], [-9.18, -2.49, 7.31], [-1.83, 1.65, 9.32], [-1.83, 4.57, 9.84], [-9.18, -2.78, 11.47], [-1.84, 0.15, 12.03], [-1.84, 4.38, 14.02], [-1.84, 1.64, 14.52], [-9.2, -4.38, 16.45], [-9.13, -1.44, 17.08], [-1.92, 1.49, 18.67], [-1.88, 4.41, 19.01], [-9.18, 0.47, 6.65], [-5.51, -2.49, 7.31], [-7.34, -3.47, 9.32], [-7.34, -0.55, 9.84], [-5.51, -2.78, 11.47], [-9.18, 0.15, 12.03], [-7.34, -0.74, 14.02], [-7.34, -3.48, 14.52], [-7.28, 0.7, 16.54], [-5.46, -1.41, 16.99], [-7.33, -3.65, 18.39], [-8.38, -0.77, 20.11], [-9.29, -2.13, 33.67], [-7.94, -1.15, 32.67], [-8.1, -2.97, 31.82], [-9.03, -0.42, 31.27], [-1.49, 3.94, 30.42], [-6.79, -1.96, 29.56], [-9.54, -1.96, 29.03], [-7.92, -1.18, 28.17], [-8.13, -2.96, 27.32], [-9.04, -0.4, 26.77], [-1.5, 3.95, 25.93], [-6.8, -1.94, 25.12], [-9.57, -1.92, 24.51], [-7.88, -1.19, 23.71], [-8.09, -3.0, 22.9], [-8.89, -0.49, 22.12], [-1.45, 3.93, 21.44], [-6.84, -1.86, 20.55], [-7.46, 0.43, 33.67], [-6.1, 1.41, 32.67], [-6.27, -0.41, 31.82], [-5.36, -2.98, 31.27], [-6.99, -3.75, 30.42], [-4.95, 0.6, 29.56], [-7.7, 0.6, 29.03], [-6.08, 1.38, 28.17], [-6.29, -0.4, 27.32], [-5.37, -2.96, 26.77], [-7.0, -3.74, 25.93], [-4.98, 0.62, 25.07], [-7.72, 0.63, 24.51], [-6.08, 1.37, 23.64], [-6.27, -0.41, 22.84], [-7.16, 2.1, 22.15], [-6.97, -3.74, 21.31], [-4.75, 0.44, 20.23], [-5.62, 2.99, 33.67], [-2.43, -1.15, 32.67], [-4.43, 2.15, 31.82], [-3.52, -0.42, 31.27], [-5.16, -1.19, 30.42], [-3.11, 3.16, 29.56], [-4.03, -1.96, 29.03], [-2.41, -1.18, 28.17], [-4.46, 2.16, 27.32], [-3.54, -0.4, 26.77], [-5.16, -1.17, 25.92], [-3.16, 3.18, 25.11], [-4.07, -1.94, 24.47], [-2.38, -1.2, 23.66], [-4.41, 2.11, 22.81], [-3.32, -0.51, 21.98], [-5.09, -1.28, 21.29], [-3.2, 3.42, 20.53], [-1.95, 0.43, 33.67], [-0.59, 1.41, 32.67], [-0.76, -0.41, 31.82], [-1.68, 2.15, 31.27], [-3.32, 1.37, 30.42], [-8.62, -4.52, 29.56], [-2.2, 0.6, 29.03], [-0.57, 1.38, 28.17], [-0.78, -0.4, 27.32], [-1.7, 2.16, 26.77], [-3.34, 1.39, 25.92], [-8.65, -4.49, 25.11], [-2.24, 0.62, 24.5], [-0.57, 1.39, 23.69], [-2.54, 4.69, 22.97], [-1.62, 2.13, 22.18], [-3.23, 1.41, 21.26], [-8.81, -4.5, 20.6]], "relaxed_positions_A": [[-5.51, 0.47, 6.65], [-3.67, 2.63, 7.31], [-5.51, 1.65, 9.32], [-3.67, -0.55, 9.84], [-3.67, 2.35, 11.47], [-5.51, 0.15, 12.03], [-3.67, -0.74, 14.02], [-5.51, 1.64, 14.52], [-3.7, 0.76, 16.52], [-3.75, 3.71, 17.0], [-5.6, 1.68, 18.63], [-3.1, -0.87, 19.83], [-1.83, 0.47, 6.65], [-9.18, -2.49, 7.31], [-1.83, 1.65, 9.32], [-1.83, 4.57, 9.84], [-9.18, -2.78, 11.47], [-1.84, 0.15, 12.03], [-1.84, 4.38, 14.02], [-1.84, 1.64, 14.52], [-9.19, -4.35, 16.46], [-9.14, -1.41, 17.06], [-1.92, 1.51, 18.66], [-1.88, 4.43, 19.03], [-9.18, 0.47, 6.65], [-5.51, -2.49, 7.31], [-7.34, -3.47, 9.32], [-7.34, -0.55, 9.84], [-5.51, -2.78, 11.47], [-9.18, 0.15, 12.03], [-7.34, -0.74, 14.02], [-7.34, -3.48, 14.52], [-7.31, 0.73, 16.54], [-5.47, -1.37, 16.99], [-7.35, -3.62, 18.48], [-8.32, -0.82, 20.08], [-9.26, -2.12, 33.65], [-7.9, -1.14, 32.64], [-8.07, -2.96, 31.79], [-8.99, -0.4, 31.25], [-1.45, 3.95, 30.4], [-6.75, -1.95, 29.53], [-9.51, -1.95, 29.01], [-7.88, -1.17, 28.14], [-8.09, -2.95, 27.29], [-9.01, -0.38, 26.75], [-1.46, 3.96, 25.9], [-6.76, -1.93, 25.11], [-9.52, -1.92, 24.5], [-7.84, -1.18, 23.7], [-8.07, -2.96, 22.86], [-8.81, -0.5, 22.05], [-1.4, 3.94, 21.43], [-6.79, -1.83, 20.6], [-7.42, 0.45, 33.65], [-6.07, 1.42, 32.64], [-6.23, -0.4, 31.79], [-5.32, -2.96, 31.25], [-6.96, -3.73, 30.4], [-4.91, 0.61, 29.53], [-7.67, 0.61, 29.01], [-6.05, 1.39, 28.14], [-6.26, -0.38, 27.29], [-5.34, -2.95, 26.75], [-6.96, -3.72, 25.91], [-4.93, 0.63, 25.05], [-7.67, 0.64, 24.5], [-6.04, 1.39, 23.63], [-6.22, -0.39, 22.84], [-7.11, 2.11, 22.15], [-6.96, -3.74, 21.32], [-4.72, 0.48, 20.23], [-5.58, 3.01, 33.65], [-2.39, -1.14, 32.64], [-4.4, 2.17, 31.79], [-3.48, -0.4, 31.25], [-5.12, -1.17, 30.4], [-3.08, 3.17, 29.53], [-4.0, -1.95, 29.01], [-2.37, -1.17, 28.14], [-4.42, 2.18, 27.29], [-3.5, -0.38, 26.75], [-5.12, -1.16, 25.9], [-3.11, 3.19, 25.09], [-4.03, -1.92, 24.45], [-2.34, -1.18, 23.65], [-4.4, 2.14, 22.78], [-3.25, -0.48, 21.95], [-5.04, -1.24, 21.33], [-3.21, 3.46, 20.5], [-1.91, 0.45, 33.65], [-0.56, 1.42, 32.64], [-0.72, -0.4, 31.79], [-1.65, 2.16, 31.25], [-3.29, 1.39, 30.4], [-8.59, -4.51, 29.53], [-2.16, 0.61, 29.01], [-0.54, 1.39, 28.14], [-0.75, -0.38, 27.29], [-1.66, 2.18, 26.75], [-3.3, 1.4, 25.9], [-8.6, -4.49, 25.08], [-2.19, 0.63, 24.49], [-0.54, 1.4, 23.68], [-2.5, 4.69, 22.96], [-1.58, 2.12, 22.19], [-3.2, 1.44, 21.28], [-8.83, -4.46, 20.64]], "largest_force_eV_per_A": 0.044}, "notes_on_the_results": {"warnings": ["TaSb₂ has few states at its Fermi level, which its faces, strain or doping can therefore move, and it's calculated without spin–orbit coupling.", "The joined cell has rearranged, moving an atom of Ta in TaSb₂ by 1.3 Å, and another search could end elsewhere."]}, "run_times": ["structure search with the learned potential PET-MAD and D3 (108 atoms): 213 s on 16 vCPUs (AMD EPYC).", "r²SCAN+rVV10 relaxation of a slab in our DFT code, 3 runs (36 to 108 atoms): 48 to 236 s each on 16 vCPUs (Intel Xeon).", "r²SCAN+rVV10 single point of a slab in our DFT code (108 atoms): 825 s on 60 vCPUs (AMD EPYC).", "r²SCAN+rVV10 single point of a slab in our DFT code, 2 runs (36 to 72 atoms): 230 to 256 s each on 16 vCPUs (Intel Xeon)."]}